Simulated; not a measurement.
{"formula": "Mg2Pd9As", "space_group": "P4/mmm", "property": "orbital make-up of the electronic states", "method": {"name": "r²SCAN, with Löwdin's projections of the states", "program": "our DFT code", "known_error": "In our tests on 61 crystals, our DFT code and VASP agreed within 0.05 eV on a centre and 1 point on a share nine times in ten, but another choice of orbitals often changes a share by 10 to 60% of itself, and typically moves a centre by 0.1 eV, or by 0.3 for an early metal's d and 0.7 for a metal's p."}, "notes": ["Our DFT code projects the states on free atoms' orbitals, made orthogonal by Löwdin's method, and our own script averages over energy, so counts and shares are approximate.", "A shell's centre is the mean energy of the middle 80% of its filled states, over all its element's atoms, and its marks are the means around their 10% and 90% points. Its count includes its share of the bonds, so a formally empty shell has one too.", "Energies are from the Fermi level, and states are counted down to −12 eV, or −17 for As 4s and As 4p. A shell may have gaps between its marks, so its centre is a mean and needn't be a level. Weight in a distant band can pull a mark far out, and the centre too.", "Densities of states are of both spins, and are converged to about 5%, except beside narrow peaks and in dips. Those at the Fermi level are averaged over about 0.1 eV, so beside a steep edge they take in its tail.", "The rest of the states lies in shells that aren't named, such as most elements' outer s, or in no orbital, as between the atoms. Most metals' empty p shells aren't projected on, so their neighbours' counts and shares take in part of that weight."], "values": {"filled_shells": {"Pd 4d": {"electrons_per_atom": 9.4, "centre_eV": -2.62, "lower_mark_eV": -4.5, "upper_mark_eV": -0.8}, "As 4s": {"electrons_per_atom": 1.8, "centre_eV": -11.11, "lower_mark_eV": -12.7, "upper_mark_eV": -1.6}, "As 4p": {"electrons_per_atom": 3.2, "centre_eV": -4.92, "lower_mark_eV": -6.4, "upper_mark_eV": -1.4}}, "states_at_the_fermi_level_per_eV_per_atom": 0.78, "mean_states_per_eV_per_atom_in_ranges_from_the_fermi_level": {"−1.5 to 0 eV": 1.28, "−0.3 to 0 eV": 1.05, "0 to 0.3 eV": 0.52, "0 to 1.5 eV": 0.36}, "shares_at_the_fermi_level_percent": {"Pd 4d": 82, "As 4p": 4, "the rest": 14}, "states_at_the_fermi_level_per_eV_per_atom_of_its_element": {"Pd 4d": 0.86, "As 4s": 0.019, "As 4p": 0.33}}, "structure": {"cell": {"a": 3.915, "c": 11.852}, "sites": [["Mg", "2g", 0, 0, 0.3346], ["Pd", "1c", 0.5, 0.5, 0], ["Pd", "2e", 0, 0.5, 0.5], ["Pd", "2h", 0.5, 0.5, 0.3315], ["Pd", "4i", 0, 0.5, 0.1639], ["As", "1a", 0, 0, 0]], "relaxed_in": "r²SCAN", "starting_structure": "a calculated one from the Alexandria database"}, "ground_state": {"method": "r²SCAN", "program": "our DFT code", "energy_above_hull_meV_per_atom": 86, "magnetic_order": "none"}, "notes_on_the_results": {"notes": ["Within 1.5 eV of the Fermi level the density of states, per eV and atom and averaged over about 0.1 eV, is highest (2.44) at the lower end of that range. Within 1.5 eV of the Fermi level it is lowest (0.26) at +0.80 eV."]}, "run_times": {"this_property": ["Our DFT code, r²SCAN single point with density of states (12 atoms, 243 k-points, 1,734-point k-mesh for the density of states): 17 s on 16 vCPUs (AMD EPYC)."]}}